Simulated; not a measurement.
{"formula": "TlPbI3", "space_group": "Cmcm", "property": "Seebeck coefficient against doping and temperature", "of": {"carriers": "electrons"}, "method": {"name": "Boltzmann equation at a constant relaxation time, on r²SCAN's bands with spin–orbit coupling and without rVV10", "program": "The DFT code and BoltzTraP2 26.3.1", "known_error": "In our only tests with gaps over 1 eV in r²SCAN, on three oxides and TiCoSb, whose gaps reach 2.2 eV, it fell short of all 14 measured coefficients, typically by a third. Our checks add no k-points between the lines that a note describes, so a value can occasionally be off by several times what they show, above all where many bands cross near an edge, as in a supercell."}, "notes": ["Each mass is that of one parabolic band with as many electrons and the same conductivity or Seebeck coefficient.", "The values without an axis are for grains of all orientations side by side.", "While one sign of carrier conducts, the coefficient depends on how the relaxation time changes with energy, and not on its length. The second set of values has scattering in proportion to the density of states, which in doped crystals missed measurements by more, nearly always falling short, and sometimes had the wrong sign.", "Doping only moves the Fermi level in the static crystal's bands, which is crude at 10²¹ per cm³. Phonon drag and polarons are left out, and whether the crystal can be so doped or so heated isn't calculated.", "The remaining notes are on the crystal's structure and ground state.", "Without spin–orbit coupling, the gap in r²SCAN+rVV10 of a halide of Tl or Pb is typically about 10% too narrow.", "With spin–orbit coupling a gap in r²SCAN+rVV10 is usually too narrow, so it needn't be nearer the real one than the gap without."], "caution": "Some of these results are doubtful; see the notes after them.", "structure": {"cell": {"a": 4.617, "b": 14.915, "c": 11.796}, "sites": [["Tl", "4c", 0, 0.2473, 0.25], ["Pb", "4a", 0, 0, 0], ["I", "4c", 0, 0.919, 0.25], ["I", "8f", 0, 0.356, 0.5583]], "relaxed_in": "r²SCAN+rVV10", "starting_structure": "a measured one from the Crystallography Open Database"}, "values": {"net_doping_per_cm3": [1e+18, 1e+19, 1e+20, 1e+21], "seebeck_coefficient_microvolt_per_K": {"300 K": [-359, -174, -53, -48], "600 K": [-456, -263, -107, -71], "900 K": [-525, -330, -162, -88]}, "seebeck_coefficient_with_scattering_by_density_of_states_microvolt_per_K": {"300 K": [-308, -127, -16, 22], "600 K": [-393, -201, -42, 28], "900 K": [-448, -252, -75, 22]}, "seebeck_coefficient_by_axis_microvolt_per_K": {"a": {"300 K": [-359, -174, -52, -17], "600 K": [-454, -260, -101, -34], "900 K": [-516, -320, -147, -53]}, "b": {"300 K": [-358, -173, -50, -2], "600 K": [-450, -257, -95, -12], "900 K": [-508, -313, -137, -33]}, "c": {"300 K": [-361, -177, -59, -83], "600 K": [-465, -273, -126, -111], "900 K": [-555, -362, -204, -124]}}, "conductivity_over_relaxation_time_1e18_per_ohm_m_s": {"300 K": [0.08, 0.77, 6.1, 27], "600 K": [0.069, 0.68, 5.5, 26], "900 K": [0.057, 0.56, 4.7, 25]}, "conductivity_over_relaxation_time_by_axis_1e18_per_ohm_m_s": {"a": {"300 K": [0.13, 1.2, 9.5, 30], "600 K": [0.11, 1.1, 8.5, 29], "900 K": [0.088, 0.86, 7.0, 27]}, "b": {"300 K": [0.055, 0.53, 4.0, 9.5], "600 K": [0.047, 0.45, 3.5, 9.2], "900 K": [0.037, 0.36, 2.9, 8.7]}, "c": {"300 K": [0.058, 0.56, 4.7, 40], "600 K": [0.052, 0.51, 4.5, 40], "900 K": [0.047, 0.47, 4.3, 38]}}, "undoped_seebeck_coefficient_microvolt_per_K": {"900 K": -611}, "undoped_seebeck_coefficient_with_scattering_by_density_of_states_microvolt_per_K": {"900 K": -912}, "undoped_seebeck_coefficient_by_axis_microvolt_per_K": {"a": {"900 K": -772}, "b": {"900 K": -636}, "c": {"900 K": -360}}, "undoped_conductivity_over_relaxation_time_1e18_per_ohm_m_s": {"900 K": 0.00017}, "undoped_conductivity_over_relaxation_time_by_axis_1e18_per_ohm_m_s": {"a": {"900 K": 0.00024}, "b": {"900 K": 0.00011}, "c": {"900 K": 0.00016}}, "undoped_carriers_of_each_sign_per_cm3": {"900 K": 2400000000000000.0}, "fermi_level_above_the_conduction_band_bottom_eV": {"300 K": [-0.04, 0.03, 0.19, 0.48], "600 K": [-0.15, -0.02, 0.17, 0.46], "900 K": [-0.28, -0.1, 0.12, 0.44]}, "conductivity_mass_in_electron_masses": {"300 K": [0.35, 0.36, 0.47, 1.1], "600 K": [0.41, 0.42, 0.51, 1.1], "900 K": [0.49, 0.5, 0.6, 1.1]}, "seebeck_mass_in_electron_masses": {"300 K": [0.35, 0.36, 0.39, 1.6], "600 K": [0.37, 0.38, 0.42, 1.2], "900 K": [0.43, 0.43, 0.49, 1.0]}, "highest_power_factor_over_relaxation_time_1e10_W_per_m_K2_s": {"300 K": 6.2, "600 K": 13, "900 K": 19}, "doping_at_that_power_factor_per_cm3": {"300 K": 1e+21, "600 K": 1e+21, "900 K": 1e+21}, "seebeck_coefficient_at_that_power_factor_microvolt_per_K": {"300 K": -48, "600 K": -71, "900 K": -88}, "with_a_coefficient_of_at_least_100_microvolt_per_K": {"highest_power_factor_over_relaxation_time_1e10_W_per_m_K2_s": {"300 K": 2.4, "600 K": 6.5, "900 K": 17}, "doping_at_that_power_factor_per_cm3": {"300 K": 2e+19, "600 K": 5e+19, "900 K": 6e+20}, "seebeck_coefficient_at_that_power_factor_microvolt_per_K": {"300 K": -140, "600 K": -140, "900 K": -100}}, "gap_of_these_bands_eV": 1.67}, "ground_state": {"method": "r²SCAN+rVV10", "program": "dft", "energy_above_hull_meV_per_atom": 0, "magnetic_order": "none"}, "notes_on_the_results": {"notes": ["The bands have a gap of 1.67 eV, against a gap of 2.48 eV without spin–orbit coupling.", "Within 0.3 eV of their bottom, the conduction bands have minima at the zone-boundary point k = (0, 1, 0) (one valley). Here k is in the reciprocal axes of the conventional cell. Valleys with a barrier of under 15 meV between them count as one. Where two bands cross, the interpolation can make the crossing look like a valley.", "The sums count the calculated bands' states within 1.2 eV of the band edges, with BoltzTraP2's limit on the Fermi function's argument (fd._FD_XMAX) set to 60. For the second set, our script finds the mean squared velocity at each energy in bins of 0.005 meV, on up to eight randomly shifted k-meshes.", "BoltzTraP2 interpolated the bands from 594 k-points that symmetry leaves distinct, and misses further points near the edges by about 1 meV. The crystal's lattice planes lie up to 11.8 Å apart, so each k-point near a band edge was put on a line of 16 across the zone, at right angles to those planes. As a check, the sums were repeated with lines of half as many, and with a Fourier series that is smoother from one line to the next, each time with other random shifts. That changes the given tables of Seebeck coefficients and conductivities by 1% or less, with a coefficient's size taken as at least 86 μV/K and at most 500.", "The undoped values hang on the gap, and the coefficient above all on the assumption that electrons and holes have the same relaxation time. At 900 K they hold only for a perfect crystal, since a real one's defects can outnumber so few carriers. At 300 and 600 K so few carriers cross the gap that they aren't given.", "The highest power factor is sought among the dopings of 10¹⁷ to 10²¹ per cm³ that give the coefficient the carriers' own sign, and leave the Fermi level within 0.5 eV of the gap. At 300, 600 and 900 K it is still rising at one of those limits. At 300, 600 and 900 K its coefficient is under 100 μV/K in size, so the carriers' own conduction of heat would leave a poor thermoelectric.", "The remaining notes are on the crystal's structure and ground state.", "An estimate puts this formula's other structure higher. It rests on a stored DFT result in the DFT code's r²SCAN, shifted by a fit to the scale of the DFT code's r²SCAN+rVV10. Only the shift depends on a structure that a learned potential relaxed."]}, "run_times": {"this_property": ["r²SCAN single point, 2 runs (10 atoms): 16 s (24 k-points) and 33 s (96 k-points) on 4 vCPUs (AMD EPYC).", "r²SCAN single point with band energies, 2 runs (10 atoms, 24 k-points): 17 s (bands at 4 k-points) and 40 s (bands at 49 k-points) on 4 vCPUs (AMD EPYC).", "r²SCAN+SOC single point with band energies, 3 runs (10 atoms, 24 k-points): from 23 s (bands at 28 k-points) to 59 s (bands at 98 k-points) on 16 vCPUs (Intel Xeon), summing to 1.9 min.", "r²SCAN+SOC single point with band energies, 2 runs (10 atoms, 24 k-points, bands at 231 k-points): 96 s to 3.5 min each on 16 vCPUs (Intel Xeon).", "BoltzTraP2, band interpolation and Boltzmann transport, 3 runs (10 atoms, 10 bands): from 10 s (323 irreducible k-points) to 16 s (594 irreducible k-points) on 4 vCPUs (AMD EPYC), summing to 40 s.", "BoltzTraP2, band interpolation and search for valleys (10 atoms, 10 bands, 138 irreducible k-points): 2 s on 4 vCPUs (Intel Xeon).", "Together these used 2.0 vCPU-hours."]}}